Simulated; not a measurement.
{"formula": "K2Mg(SO4)2·6H2O", "space_group": "P2_1/c", "property": "effective masses", "method": {"name": "r²SCAN without spin–orbit coupling or phonons, as the bare bands' conductivity masses, averaged over each edge's carriers at 300 K", "program": "The DFT code and BoltzTraP2 26.3.1", "known_error": "We have no test on bands as narrow as its holes', whose masses depend strongly on the functional, and whose real carriers often hop as small polarons, while in our tests the electrons' masses of 12 semiconductors were 8% off HSE06's."}, "notes": ["A carrier's mass is the harmonic mean over directions.", "The distance to the next band is the least at one k-point, among the states within 0.1 eV of the edge.", "A density-of-states mass gives the effective density of states at 300 K, and can lie under the conductivity mass where a band isn't parabolic.", "Values are capped at 50 mₑ. A heavier mass is only rough, and the interpolation's noise can make it far too light.", "The remaining notes are on the crystal's structure and ground state.", "The gap in r²SCAN is typically 20 to 30% too narrow, by our tests."], "caution": "Some of these results are doubtful; see the notes after them.", "structure": {"cell": {"a": 6.131, "b": 12.131, "c": 9.009, "beta": 104.36}, "sites": [["K", "4e", 0.3408, 0.1582, 0.6329], ["Mg", "2a", 0, 0, 0], ["H", "4e", 0.0048, 0.6914, 0.6426], ["H", "4e", 0.0751, 0.6014, 0.7694], ["H", "4e", 0.0906, 0.1235, 0.2519], ["H", "4e", 0.3217, 0.0859, 0.2218], ["H", "4e", 0.3362, 0.6453, 0.5261], ["H", "4e", 0.342, 0.5605, 0.3959], ["S", "4e", 0.2791, 0.6337, 0.088], ["O", "4e", 0.0289, 0.1157, 0.8314], ["O", "4e", 0.0554, 0.6708, 0.1058], ["O", "4e", 0.1676, 0.1086, 0.1711], ["O", "4e", 0.2536, 0.5757, 0.9407], ["O", "4e", 0.296, 0.5694, 0.4918], ["O", "4e", 0.3841, 0.5573, 0.2146], ["O", "4e", 0.4305, 0.7303, 0.0951]], "relaxed_in": "r²SCAN", "starting_structure": "a measured one from the Crystallography Open Database"}, "values": {"electron_mass_mₑ": 0.54, "electron_masses_by_direction_mₑ": {"at 6° from c": 0.52, "at 6° from the normal to the bc plane": 0.54, "along b": 0.55}, "electron_density_of_states_mass_mₑ": 0.54, "effective_density_of_conduction_states_at_300_K_per_cm3": 9.8e+18, "conduction_bottom_at": "Γ", "distance_to_the_next_conduction_band_eV": 0.86, "hole_mass_mₑ": "over 50", "hole_masses_by_direction_mₑ": {"at 3° from a": "over 50", "at 3° from the normal to the ab plane": "over 50", "along b": "over 50"}, "hole_density_of_states_mass_mₑ": 42, "effective_density_of_valence_states_at_300_K_per_cm3": 6.9e+21, "valence_top_at": "Γ", "distance_to_the_next_valence_band_eV": 0.0}, "ground_state": {"method": "r²SCAN", "program": "dft", "energy_above_hull_meV_per_atom": 0, "magnetic_order": "none"}, "notes_on_the_results": {"notes": ["Holes, whose edge lies at Γ: 120 mₑ at 3° from a, 370 at 3° from the normal to the ab plane and 460 along b, with a harmonic mean of 230. Their density-of-states mass, with all bands and valleys, is 42.5 mₑ. Two bands meet at the edge, to within 5 meV.", "A check of the slopes at some points suggests that the interpolation makes the holes about 8% too heavy."]}, "run_times": {"this_property": ["r²SCAN single point with band energies, 7 runs (62 atoms, 20 k-points): from 9 s (bands at 1 k-point) to 2.1 min (bands at 320 k-points) on 16 vCPUs (AMD EPYC), summing to 5.3 min.", "BoltzTraP2, band interpolation and Boltzmann transport (62 atoms, 14 bands, 327 irreducible k-points): 15 s on 4 vCPUs (AMD EPYC).", "Together these used 86 vCPU-minutes."]}}